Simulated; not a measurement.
{"formula": "Zr3RhPd2Al3", "space_group": "P-62m", "property": "surface energy and work function", "of": {"face": "(1 0 -1 0)", "termination": "Zr, with Pd at 0.44 Å beneath it as cut"}, "method": {"name": "r²SCAN on a slab", "program": "dft", "known_error": "In our r²SCAN tests, work functions were 0.2 eV too low on average and up to 0.7 (37 faces of 16 crystals), and five elements' mean surface energies within 21% of measurement; compounds' are untested."}, "notes": ["The surface stress is rough: in our test on one face of a metal, it went from 0.8 to 1.9 N/m with the mesh and the thickness.", "The cut breaks 15.4 Zr–Al (3.05 Å), 15.4 Zr–Pd (2.82 Å), 15.4 Zr–Zr (3.70 Å) and 7.7 Pd–Al (2.69 Å) bonds per nm², for the two new faces together.", "The slab is bare and stoichiometric. A learned potential (PET-OMat) chose its cut and starting positions, from which r²SCAN relaxed it. A reconstruction may have been missed, and no other thickness was tried."], "structure": {"cell": {"a": 7.042, "c": 3.68}, "sites": [["Zr", "3f", 0.4058, 0, 0], ["Rh", "1a", 0, 0, 0], ["Pd", "2d", "1/3", "2/3", 0.5], ["Al", "3g", 0.7505, 0, 0.5]], "relaxed_in": "r²SCAN", "starting_structure": "a calculated one from the Open Quantum Materials Database", "slab": {"atoms": 27, "thickness_A": 18.3, "surface_cell": {"a": 3.68, "b": 7.04, "gamma": 90.0}}}, "values": {"surface_energy_J_per_m2": 2.0, "work_function_eV": 3.69, "tensile_surface_stress_averaged_over_directions_N_per_m": 1.1, "outer_atoms_move_out_from_slab_middle_A": {"Zr": -0.23}}, "ground_state": {"method": "r²SCAN", "program": "dft", "energy_above_hull_meV_per_atom": 16, "magnetic_order": "none"}, "run_times": {"this_property": ["The learned potential PET-OMat, first guess at the structure, which DFT may not use (9 atoms): 8 s on 4 vCPUs (AMD EPYC).", "The learned potential PET-OMat, screening and relaxations of candidate slabs, 3 runs (at most 112 atoms): from 34 s (1 face) to 4.5 min (10 faces) on 16 vCPUs (AMD EPYC), summing to 6.2 min.", "r²SCAN relaxation in a fixed cell, 3 runs (cell with vacuum): from 19 s (27 atoms, 36 k-points, 5 steps) to 1.8 min (45 atoms, 25 k-points, 8 steps) on 16 vCPUs, summing to 3.0 min.", "r²SCAN single point, 3 runs (cell with vacuum): from 28 s (27 atoms, 120 k-points) to 81 s (45 atoms, 49 k-points) on 16 vCPUs, summing to 2.3 min.", "r²SCAN single point, 3 runs (9 atoms): from 47 s (1,152 k-points) to 2.7 min (1,274 k-points) on 4 vCPUs (Intel Xeon), summing to 6.2 min.", "Together these used 3.5 vCPU-hours.", "These runs were for 3 cuts of its faces together."]}}